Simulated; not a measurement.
{"formula": "AuInSe2", "space_group": "C2", "property": "Mössbauer parameters", "of": {"nucleus": "197Au"}, "method": {"name": "r²SCAN+rVV10", "program": "dft", "known_error": "Those of linear gold(I) were 11 to 38% too small, and those of square-planar gold(III) up to 1.9 mm/s off, most of all where the measured one is near zero."}, "notes": ["Spin–orbit coupling is left out, which can move the gradients at and beside Au and In. In our tests it moved some heavy elements' by next to nothing, and Bi's in Bi₂Se₃ by over half.", "The remaining notes are on the crystal's structure and ground state.", "The gap in r²SCAN+rVV10 is typically 20 to 30% too narrow, by our tests."], "caution": "The crystal's structure or ground state is in some doubt; see the notes after the results.", "values": {"sites": {"Au": {"isomer_shift_mm_per_s": null, "quadrupole_splitting_mm_per_s": -4.67, "Vzz_1e21_V_per_m2": -43.9, "asymmetry": 0.12, "Vzz_axis": "towards a neighbouring Se"}}}, "structure": {"cell": {"a": 5.088, "b": 6.443, "c": 6.415, "beta": 91.48}, "sites": [["Au", "2a", 0, 0, 0], ["In", "2b", 0, 0.7433, 0.5], ["Se", "4c", 0.1688, 0.4384, 0.2577]], "relaxed_in": "r²SCAN+rVV10", "starting_structure": "a calculated one from the Alexandria database"}, "ground_state": {"method": "r²SCAN+rVV10", "program": "dft", "energy_above_hull_meV_per_atom": 64, "magnetic_order": "none"}, "notes_on_the_results": {"notes": ["The parameters are for atoms at rest. Velocities are for the γ ray of 77.3 keV. The splitting has the sign of eQVzz, for the ground level's tabulated quadrupole moment Q of +547 mb (Stone, IAEA, INDC(NDS)-0833, 2021).", "At Au the isomer shift comes out as +1.65 mm/s.", "By Löwdin's projections in the DFT code, Au's d orbitals hold 9.72 electrons, and dxy + dx²−y² − (dxz + dyz)/2 − dz² is +0.19, with z along the axis of Vzz. These counts move charge from anions to cations, so they compare only between sites with like neighbours, and to about 0.03 electron. A positive imbalance makes Vzz more positive, but uneven p orbitals, which aren't counted, often outweigh it.", "The isomer shift is against a source in Pt, from the density at the nucleus by a straight line that is fitted to the measured shifts of 12 sites. It misses those by nearly a fifth of their range, so the shift isn't given as a value.", "The remaining notes are on the crystal's structure and ground state.", "Another structure of this formula, one from OQMD in space group I-42m, lies 49 meV per atom below the crystal."]}, "run_times": {"this_property": ["r²SCAN+rVV10 single point with electric field gradients (4 atoms, 360 k-points): 20 s on 4 vCPUs (Intel Xeon).", "r²SCAN+rVV10 single point (4 atoms, 360 k-points): 32 s on 4 vCPUs (Intel Xeon).", "Together these used 3.5 vCPU-minutes."]}}